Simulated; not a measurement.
{"material": "amorphous SiO₂/largely crystalline HfO₂ with an oxide layer of 75% Ge and 25% Mg", "family": "dipole layers between amorphous silica and largely crystalline hafnia", "design": {"dopant": "Mg", "codopant": "Ge", "share": 75}, "added_cations_1e14_per_cm2": {"Ge": 5.44, "Mg": 1.81}, "method": "Learned potentials made this structure. NEP89 quenched the two films, and PET-MAD relaxed them, and then, with every mass set to 25 u, melted the middle of the stack at 5000 K, held it at 3200 K for 4.5 ps, cooled it to 1400 K in 9 ps and then to 100 K, and relaxed it. r²SCAN at 500 eV (PAW, Γ point, dipole correction) then relaxed it for up to 12 steps, towards 0.12 eV/Å. Atoms tagged 0 stayed where the potentials put them, and those tagged 2 moved as one body. The undoped stacks' and crystalline oxides' values were calculated beforehand in the DFT code, with the same PAW files. A threshold shift is the vacuum step of a blank, which is the same stack with a layer of HfO₂, less this stack's.", "check_against_measurements": "This method missed its check: for six elements, differences between mean shifts were 0.32 V off, where 0.25 was allowed and predicting no change gives 0.44. That supports a large change's direction, and not its size. The other quantities are unchecked. No measured shift was compared for Ge.", "limits": "There is no silicon channel, gate metal or fixed charge, and the layer was put at the interface by hand. The potentials have no explicit long-range electrostatics. PET-MAD's energies favour large dipoles more than r²SCAN's do, so it probably exaggerates differences between layers. The slab's free faces can set its gap. The melt's height is fixed by an assumed volume for each oxide, which the added thickness mostly repeats.", "note": "This is one small glass. Its step scatters from glass to glass by 0.6 to 1.2 V, depending on the layer, so only the mean of many is a prediction. A state's shares are as the DFT code divides it among the atoms, and another division would give other shares.", "zero_of_the_shifts": "The blank only adds HfO₂ to HfO₂, which should shift nothing, yet its vacuum step lies 0.26 ± 0.05 V from that of the stack with no layer, for an unknown cause. So the zero of these shifts is unsure by about that much, and those from the blank were mostly more negative than the measured ones. This layer's mean shift is negative from the blank and positive from the stack with no layer, so the calculation doesn't show which way it moves a threshold.", "threshold_shift_of_all_cells_V": {"mean": -0.193, "standard_error": 0.07, "cells": 127, "mean_from_the_stack_with_no_layer": 0.063}, "r2SCAN": {"vacuum_step_hafnia_less_silica_eV": -1.393, "slab_gap_eV": 4.152, "highest_filled_state_shares": {"Si": 0.02, "O": 0.96, "Hf": 0.01, "Ge": 0.01, "Mg": 0.0}, "lowest_empty_state_shares": {"Si": 0.01, "O": 0.56, "Hf": 0.28, "Ge": 0.12, "Mg": 0.02}, "threshold_shift_V": -0.147, "largest_force_left_eV_per_angstrom": 0.111, "dopants": {"Ge": {"effective_coordination_number": 4.02, "oxygen_bond_angstrom": 1.771, "share_of_its_oxygens_on_Si": 0.24, "share_of_its_oxygens_on_Hf": 0.67}, "Mg": {"effective_coordination_number": 3.71, "oxygen_bond_angstrom": 2.009, "share_of_its_oxygens_on_Si": 0.38, "share_of_its_oxygens_on_Hf": 0.62}}, "Si_O_Si_bridges": 41, "oxygens_on_one_Si": 14, "O_O_bonds": 0}, "structure_from_the_learned_potentials": {"cell_angstrom": [10.5, 10.5, 30.0], "elements": "Si O Si O O O O Si Si Si O Si Si O O O O O Si O O O Si Si O O Si O O Si Si O Si O O O O O Si O O Si O O O O O Si Si O O O O Si Si O O O O O O Si Si O O O O Si O Si O O O Hf Hf O Hf Hf O Hf Hf O O O O O O O O O Hf Hf Hf O O O O O O O Hf Hf Hf Hf O O O O Hf O O O Hf O O Hf O O O O O Hf O O O O O Hf O O O O Hf O Hf Hf Hf Hf O O O O O Hf O Ge Ge O O Ge O O O O Ge O O Ge Mg O O O O Ge O Mg", "tags": "1111100100001101100111010101011000010011100001010010110000011100101110112221112112112111112221111212111212121111121222121121221211121111121112211111111111111111111111", "positions_angstrom": [[6.453, 6.794, 10.104], [0.063, 2.255, 12.11], [1.971, 4.214, 11.034], [5.161, 2.44, 12.878], [7.303, 0.226, 10.425], [4.228, 0.771, 6.444], [3.615, 0.023, 8.799], [10.14, 6.009, 10.498], [8.544, 1.323, 6.56], [1.654, 8.799, 7.065], [7.317, 7.693, 6.542], [6.32, 3.353, 6.597], [7.477, 4.869, 15.466], [7.045, 3.216, 10.558], [10.498, 6.438, 8.986], [6.794, 5.838, 11.464], [9.89, 7.418, 11.247], [3.289, 8.769, 6.896], [4.272, 9.977, 7.414], [7.061, 8.207, 10.42], [3.39, 0.559, 12.472], [7.966, 9.023, 12.599], [1.027, 1.058, 6.276], [5.72, 2.999, 9.635], [3.034, 5.487, 8.461], [4.664, 2.033, 10.404], [7.544, 6.204, 7.184], [0.605, 5.037, 11.464], [8.376, 9.32, 8.425], [5.278, 3.068, 14.344], [7.794, 4.447, 11.268], [3.107, 3.1, 7.571], [0.102, 6.146, 7.406], [7.594, 2.522, 6.012], [7.888, 10.376, 6.145], [8.51, 4.126, 12.634], [9.104, 5.886, 6.877], [1.35, 9.315, 8.606], [3.93, 1.947, 11.896], [9.808, 0.269, 10.273], [8.883, 5.04, 10.243], [2.081, 4.222, 8.106], [1.308, 1.248, 7.881], [0.946, 4.78, 7.098], [2.177, 1.953, 5.498], [2.696, 3.062, 11.896], [8.712, 1.345, 8.205], [6.879, 9.477, 11.383], [7.343, 9.203, 7.145], [6.665, 4.953, 6.604], [4.382, 0.596, 17.513], [1.139, 9.95, 6.018], [5.442, 9.464, 12.019], [3.988, 5.627, 9.731], [8.544, 0.18, 9.329], [5.803, 9.532, 7.536], [6.145, 2.661, 8.075], [0.892, 7.412, 6.756], [7.179, 6.339, 8.763], [9.015, 4.617, 15.087], [1.56, 3.69, 9.545], [0.335, 0.851, 11.407], [2.012, 0.276, 8.993], [4.918, 3.121, 5.76], [3.062, 5.427, 11.023], [10.025, 1.533, 5.916], [1.704, 0.788, 10.482], [3.296, 4.323, 15.959], [5.095, 4.481, 9.58], [3.613, 2.255, 6.27], [4.854, 6.973, 9.9], [0.233, 10.08, 12.479], [2.088, 9.698, 22.654], [9.094, 8.027, 23.784], [0.355, 5.59, 22.175], [0.212, 6.418, 20.022], [9.118, 2.672, 21.561], [10.212, 3.794, 13.648], [9.103, 4.601, 22.681], [3.89, 5.308, 18.501], [5.491, 7.778, 19.968], [7.344, 6.782, 23.912], [3.603, 8.577, 16.272], [7.399, 3.711, 21.131], [5.592, 1.635, 23.358], [1.492, 9.328, 18.23], [7.366, 1.16, 21.382], [5.178, 7.022, 18.163], [10.226, 4.348, 18.054], [5.484, 4.403, 19.081], [3.835, 0.299, 23.191], [7.336, 0.299, 23.202], [5.591, 8.035, 23.777], [3.796, 6.365, 20.286], [3.856, 3.655, 21.243], [1.728, 4.315, 16.451], [7.111, 4.245, 16.901], [3.846, 9.221, 24.494], [5.696, 2.155, 15.635], [9.094, 1.631, 23.374], [0.304, 0.369, 19.416], [4.008, 9.373, 13.439], [4.066, 0.378, 19.462], [3.854, 5.594, 22.174], [2.283, 3.876, 19.171], [2.093, 1.635, 23.356], [7.345, 6.885, 20.227], [2.083, 7.128, 21.977], [5.866, 2.965, 17.709], [4.012, 1.153, 21.387], [6.967, 1.115, 17.45], [5.653, 1.874, 19.565], [2.11, 2.666, 21.437], [5.605, 4.608, 22.671], [9.979, 7.759, 13.926], [0.333, 0.297, 23.201], [5.585, 7.127, 21.971], [3.844, 6.78, 23.914], [9.19, 1.718, 19.578], [0.34, 9.217, 24.502], [6.483, 9.143, 16.543], [7.434, 0.648, 19.372], [7.334, 9.22, 24.502], [2.161, 1.19, 19.718], [2.104, 4.605, 22.672], [0.345, 6.776, 23.921], [8.747, 9.628, 19.082], [7.359, 5.591, 22.174], [0.347, 3.662, 21.158], [9.266, 7.355, 17.946], [4.945, 10.416, 14.768], [5.593, 9.7, 22.642], [5.257, 7.49, 16.075], [0.369, 9.03, 20.42], [0.307, 6.17, 17.692], [9.16, 7.799, 19.987], [5.623, 2.735, 21.582], [2.09, 8.03, 23.782], [3.977, 3.499, 17.199], [3.641, 8.977, 20.052], [0.292, 1.112, 21.368], [9.097, 7.124, 21.976], [9.088, 9.694, 22.656], [1.988, 7.846, 19.985], [0.74, 1.688, 17.576], [0.27, 0.929, 15.932], [1.166, 3.375, 17.93], [6.372, 4.275, 14.354], [5.999, 9.696, 19.628], [9.719, 8.67, 12.471], [1.667, 10.394, 15.553], [2.131, 6.67, 18.341], [2.342, 8.092, 13.579], [0.092, 2.263, 14.877], [5.662, 0.292, 16.31], [5.15, 7.702, 14.071], [9.555, 10.35, 16.406], [1.971, 8.991, 16.571], [8.424, 9.001, 17.069], [1.04, 7.466, 16.047], [1.016, 5.363, 14.047], [3.936, 5.778, 16.292], [7.087, 6.476, 15.37], [1.102, 7.088, 14.241], [3.752, 3.681, 14.578], [6.802, 6.989, 13.409]]}, "structure_after_r2SCAN": {"cell_angstrom": [10.5, 10.5, 30.0], "elements": "Si O Si O O O O Si Si Si O Si Si O O O O O Si O O O Si Si O O Si O O Si Si O Si O O O O O Si O O Si O O O O O Si Si O O O O Si Si O O O O O O Si Si O O O O Si O Si O O O Hf Hf O Hf Hf O Hf Hf O O O O O O O O O Hf Hf Hf O O O O O O O Hf Hf Hf Hf O O O O Hf O O O Hf O O Hf O O O O O Hf O O O O O Hf O O O O Hf O Hf Hf Hf Hf O O O O O Hf O Ge Ge O O Ge O O O O Ge O O Ge Mg O O O O Ge O Mg", "tags": "1111100100001101100111010101011000010011100001010010110000011100101110112221112112112111112221111212111212121111121222121121221211121111121112211111111111111111111111", "positions_angstrom": [[6.486, 6.775, 10.133], [0.107, 2.296, 12.095], [1.981, 4.235, 11.032], [5.203, 2.524, 12.832], [7.236, 0.195, 10.32], [4.228, 0.771, 6.444], [3.615, 0.023, 8.799], [10.154, 6.075, 10.52], [8.544, 1.323, 6.56], [1.654, 8.799, 7.065], [7.317, 7.693, 6.542], [6.32, 3.353, 6.597], [7.559, 4.894, 15.483], [7.092, 3.189, 10.5], [10.498, 6.438, 8.986], [6.709, 5.711, 11.456], [9.971, 7.483, 11.278], [3.289, 8.769, 6.896], [4.272, 9.977, 7.414], [7.164, 8.115, 10.593], [3.453, 0.607, 12.512], [8.147, 9.408, 12.53], [1.027, 1.058, 6.276], [5.733, 2.994, 9.625], [3.034, 5.487, 8.461], [4.676, 2.033, 10.393], [7.544, 6.204, 7.184], [0.616, 5.065, 11.464], [8.376, 9.32, 8.425], [5.316, 3.116, 14.306], [7.816, 4.406, 11.254], [3.107, 3.1, 7.571], [0.102, 6.146, 7.406], [7.594, 2.522, 6.012], [7.888, 10.376, 6.145], [8.52, 4.063, 12.62], [9.104, 5.886, 6.877], [1.35, 9.315, 8.606], [3.958, 1.981, 11.883], [9.779, 0.297, 10.315], [8.876, 5.126, 10.292], [2.081, 4.222, 8.106], [1.308, 1.248, 7.881], [0.946, 4.78, 7.098], [2.177, 1.953, 5.498], [2.725, 3.093, 11.892], [8.712, 1.345, 8.205], [6.954, 9.502, 11.404], [7.343, 9.203, 7.145], [6.665, 4.953, 6.604], [4.595, 0.754, 17.504], [1.139, 9.95, 6.018], [5.505, 9.481, 12.027], [4.008, 5.636, 9.719], [8.544, 0.18, 9.329], [5.803, 9.532, 7.536], [6.145, 2.661, 8.075], [0.892, 7.412, 6.756], [7.179, 6.339, 8.763], [9.067, 4.632, 15.038], [1.565, 3.706, 9.551], [0.362, 0.879, 11.404], [2.012, 0.276, 8.993], [4.918, 3.121, 5.76], [3.082, 5.446, 11.017], [10.025, 1.533, 5.916], [1.716, 0.827, 10.464], [3.39, 4.44, 15.933], [5.096, 4.472, 9.573], [3.613, 2.255, 6.27], [4.888, 6.976, 9.9], [0.386, 10.112, 12.46], [2.275, 9.833, 22.616], [9.281, 8.162, 23.747], [0.542, 5.725, 22.138], [0.398, 6.526, 19.995], [9.301, 2.794, 21.524], [10.277, 3.843, 13.604], [9.291, 4.736, 22.644], [4.049, 5.397, 18.463], [5.683, 7.867, 19.918], [7.532, 6.917, 23.875], [3.734, 8.667, 16.335], [7.583, 3.838, 21.103], [5.78, 1.77, 23.321], [1.603, 9.39, 18.206], [7.56, 1.27, 21.34], [5.37, 7.075, 18.127], [10.35, 4.421, 18.057], [5.598, 4.424, 19.031], [4.022, 0.434, 23.154], [7.524, 0.434, 23.165], [5.779, 8.17, 23.74], [3.989, 6.464, 20.243], [4.039, 3.781, 21.221], [1.834, 4.476, 16.468], [7.197, 4.204, 16.868], [4.034, 9.356, 24.457], [5.78, 2.201, 15.556], [9.282, 1.766, 23.337], [0.484, 0.458, 19.397], [4.1, 9.4, 13.431], [4.258, 0.462, 19.454], [4.042, 5.729, 22.137], [2.418, 3.937, 19.158], [2.281, 1.77, 23.319], [7.535, 6.972, 20.194], [2.27, 7.263, 21.94], [5.915, 2.964, 17.674], [4.2, 1.274, 21.348], [7.141, 1.189, 17.392], [5.85, 1.95, 19.548], [2.289, 2.799, 21.394], [5.792, 4.742, 22.634], [10.052, 7.879, 13.947], [0.521, 0.432, 23.164], [5.772, 7.262, 21.934], [4.032, 6.915, 23.878], [9.378, 1.816, 19.548], [0.527, 9.352, 24.465], [6.666, 9.207, 16.552], [7.631, 0.745, 19.32], [7.521, 9.355, 24.465], [2.356, 1.248, 19.675], [2.291, 4.74, 22.635], [0.532, 6.911, 23.884], [8.95, 9.73, 19.028], [7.547, 5.726, 22.136], [0.529, 3.791, 21.146], [9.45, 7.433, 17.915], [5.118, 10.359, 14.777], [5.781, 9.835, 22.605], [5.399, 7.608, 16.063], [0.543, 9.132, 20.426], [0.489, 6.233, 17.697], [9.346, 7.905, 19.938], [5.811, 2.861, 21.544], [2.278, 8.165, 23.745], [4.057, 3.575, 17.145], [3.835, 9.064, 20.0], [0.491, 1.243, 21.334], [9.285, 7.259, 21.939], [9.275, 9.829, 22.619], [2.165, 7.962, 19.949], [0.907, 1.76, 17.537], [0.424, 1.015, 15.878], [1.29, 3.451, 17.91], [6.394, 4.376, 14.301], [6.212, 9.775, 19.603], [9.774, 8.772, 12.478], [1.81, 10.456, 15.526], [2.312, 6.766, 18.323], [2.417, 8.147, 13.568], [0.31, 2.387, 14.861], [5.847, 0.343, 16.285], [5.118, 7.619, 14.057], [9.665, 10.478, 16.31], [2.084, 9.05, 16.546], [8.629, 9.069, 16.998], [1.162, 7.525, 16.033], [1.058, 5.439, 14.024], [4.084, 5.863, 16.262], [7.101, 6.462, 15.387], [1.156, 7.165, 14.215], [3.818, 3.778, 14.548], [6.29, 6.252, 13.44]]}, "run_times": ["melt and quench of 2 cells with the learned potential PET-MAD, 64 runs (166 atoms): 1,960 to 6,501 s each on 4 vCPUs (AMD EPYC, Intel Xeon).", "r²SCAN relaxation, 128 runs (166 atoms): 92 to 930 s each on 16 vCPUs (AMD EPYC, Intel Xeon).", "HSE06 single point, 4 runs (166 atoms): 463 to 975 s each on 16 vCPUs (AMD EPYC, Intel Xeon)."]}